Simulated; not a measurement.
{"formula": "PbIn4S7", "space_group": "Pmn2_1", "property": "relaxed structure and formation energy", "method": {"name": "r²SCAN+rVV10", "program": "our DFT code"}, "notes": ["A learned potential took the relaxation's first steps, and DFT finished it. No distortion of lower symmetry was looked for, except any that an order of spins or orbitals brings, so the crystal may be unstable against one.", "The values with spin–orbit coupling rest on a further run, with no atom moved. All the others leave it out. In our tests on six compounds, our DFT code and VASP differed by 0.01 eV per atom on average in the coupling's effect on the formation energy.", "The hull is built from a list of measured and predicted phases of these elements, in the same method. Most of those were relaxed by a learned potential and then loosely by DFT, which in a few left the potential's cell as it was.", "Without spin–orbit coupling, which lowers free atoms of Tl, Pb, Bi and Po, the cohesive energy is too high.", "A label such as In1 counts that element's sites, in the structure's order.", "The formation energy is relative to fcc Pb, fcc In and orthorhombic S₈.", "Our list of phases has no other structure of this formula, so none was compared.", "The gap in r²SCAN+rVV10 is typically 20 to 30% too narrow, by our tests.", "With spin–orbit coupling a gap in r²SCAN+rVV10 is usually too narrow, so it needn't be nearer the real one than the gap without."], "structure": {"cell": {"a": 15.83, "b": 6.664, "c": 6.165}, "sites": [["Pb", "2a", 0, 0.0022, 0], ["In", "4b", 0.1194, 0.3464, 0.4686], ["In", "4b", 0.2456, 0.822, 0.4726], ["S", "2a", 0, 0.1245, 0.5614], ["S", "4b", 0.1114, 0.6906, 0.5856], ["S", "4b", 0.1138, 0.3137, 0.0622], ["S", "4b", 0.2419, 0.8121, 0.0638]], "relaxed_in": "r²SCAN+rVV10", "before_relaxation": {"source": "a calculated one from the Alexandria database", "space_group": "Pmn2_1", "cell": {"a": 16.046, "b": 6.878, "c": 6.358}, "sites": [["Pb", "2a", 0, 0.0267, 0], ["In", "4b", 0.1213, 0.3438, 0.4754], ["In", "4b", 0.2449, 0.8213, 0.4807], ["S", "2a", 0, 0.1323, 0.5708], ["S", "4b", 0.1152, 0.6781, 0.5979], ["S", "4b", 0.1162, 0.3167, 0.0774], ["S", "4b", 0.2441, 0.823, 0.08]]}}, "values": {"formation_energy_eV_per_atom": -0.695, "energy_above_hull_meV_per_atom": 76, "cohesive_energy_eV_per_atom": 3.63, "band_gap_eV": 2.41, "gap_is_direct": false, "least_direct_gap_eV": 2.45, "density_g_per_cm3": 4.55, "volume_Å3_per_atom": 27.1, "magnetic_order": "none", "formation_energy_with_spin_orbit_eV_per_atom": -0.676, "band_gap_with_spin_orbit_eV": 2.27, "least_direct_gap_with_spin_orbit_eV": 2.32, "dimensions_of_bonding": 3, "is_polar": true, "nearest_neighbours_Å": {"In–S": 2.4, "Pb–S": 2.77}, "neighbours": {"Pb": "3 S (2 at 2.77 and 1 at 2.82 Å) [PbS₃ trigonal pyramid]", "In1 and In2": "4 S at 2.40 to 2.52 Å [InS₄ tetrahedron, angles 99 to 127°]", "S1 and S3": "2 In at 2.47 to 2.52 Å (100 to 103° apart) and 1 Pb at 2.77 to 2.82 Å", "S2": "2 In at 2.40 and 2.41 Å (102° apart)", "S4": "3 In (2 at 2.51 and 1 at 2.52 Å)"}, "shortest_distances_of_other_pairs_Å": {"In–In": 3.75}, "lowest_mixture_of_other_formulas": [{"formula": "PbIn2S4", "space_group": "Pnma", "share_of_atoms": 0.583, "formation_energy_eV_per_atom": -0.769, "structure_is_from": "the Materials Project"}, {"formula": "In2S3", "space_group": "I4_1/amd", "share_of_atoms": 0.417, "formation_energy_eV_per_atom": -0.772, "structure_is_from": "the Materials Project"}], "energy_above_that_mixture_meV_per_atom": 76}, "notes_on_the_results": {"notes": ["Through its 3 S, Pb shares corners with 6 In. Through its 4 S, In1 shares corners with 2 Pb and 5 In (In–S–In 100 to 107°). Through its 4 S, In2 shares corners with 1 Pb and 6 In (In–S–In 101 to 107°).", "No moments survive from a start with parallel spins.", "The band gap is indirect, from the zone-boundary point k = (0, 0.5, 0) to Γ. The least direct gap lies at Γ. Here k is in the reciprocal axes of the conventional cell."], "on_the_method": {"known_error": "On compounds with a large volume per atom in our tests, it missed measured formation enthalpies by 0.06 eV per atom and volumes by 1.7% on average. Its competing phases and elements may have used any of our builds. Put on one zero, their energies agreed within 0.13 meV per atom in nine of ten, but about one magnetic run in fifty ended in another state."}}, "run_times": {"relaxation_and_ground_state": ["The learned potential PET-MAD, first guess at the structure, which DFT may not use (24 atoms): 16 s on 4 vCPUs (Intel Xeon).", "Our DFT code, r²SCAN+rVV10 single point, 2 runs (24 atoms): 12 s (60 k-points) and 23 s (18 k-points, spin-polarised) on 16 vCPUs (Intel Xeon).", "Our DFT code, r²SCAN+rVV10 single point (24 atoms, 12 k-points): 21 s on 4 vCPUs (Intel Xeon).", "Our DFT code, r²SCAN+rVV10 relaxation (24 atoms, 18 k-points, 6 steps): 25 s on 16 vCPUs (Intel Xeon).", "Our DFT code, r²SCAN+rVV10 single point with band energies, 2 runs (24 atoms, 18 k-points): 11 s (bands at 8 k-points) and 23 s (bands at 37 k-points) on 16 vCPUs (Intel Xeon).", "Our DFT code, r²SCAN+rVV10+SOC single point with band energies, 2 runs (24 atoms, 12 k-points): 18 s (with a search for the band edges over many further k-points) and 68 s (bands at 12 k-points) on 16 vCPUs.", "Together these used 50 vCPU-minutes."]}}